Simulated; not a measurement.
{"formula": "SrLa3Sb3", "space_group": "P2_13", "property": "Mössbauer parameters", "of": {"nucleus": "121Sb"}, "method": {"name": "r²SCAN+rVV10", "program": "dft", "known_error": "In our tests its isomer shifts missed 16 measured ones by 0.5 mm/s on average, and its quadrupole couplings missed 83 measured ones of various elements, three of them Sb's, by 10% in the median."}, "notes": ["The parameters are for atoms at rest. Velocities are for the γ ray of 37.13 keV. The coupling is eQVzz, for the ground level's tabulated quadrupole moment Q of −543 mb (Stone, IAEA, INDC(NDS)-0833, 2021).", "The hyperfine field rests on the calculated magnetic order, leaves out its orbital and dipolar parts, and isn't given as a value. At Sb in Pd₂MnSb it was 15% too large (Phys. Rev. C 13, OSTI 7362589).", "The isomer shift is against InSb, from the density at the nucleus by a straight line that is fitted to the measured shifts of 16 sites. In our tests that line put InSb itself at +0.47 mm/s, and not at zero. How well it ranks similar crystals hasn't been tested.", "Spin–orbit coupling is left out, which can move the gradients at and beside Sb. In our tests it moved some heavy elements' by next to nothing, and Bi's in Bi₂Se₃ by over half.", "The gradients are those of the magnetic state, whose order, uneven filling of the orbitals or slight distortion can give a site a gradient or an asymmetry that the structure's symmetry forbids."], "caution": "The crystal's structure or ground state is in some doubt; see the notes after the results.", "structure": {"cell": {"a": 9.756}, "sites": [["Sr", "4a", 0.3197, 0.3197, 0.3197], ["La", "4a", 0.0709, 0.0709, 0.0709], ["La", "4a", 0.5708, 0.5708, 0.5708], ["La", "4a", 0.8219, 0.8219, 0.8219], ["Sb", "12b", 0.0035, 0.7493, 0.127]], "relaxed_in": "r²SCAN+rVV10", "starting_structure": "a calculated one from the Alexandria database"}, "values": {"sites": {"Sb": {"isomer_shift_mm_per_s": 1.3, "quadrupole_coupling_mm_per_s": -3.05, "Vzz_1e21_V_per_m2": 6.96, "asymmetry": 0.14, "Vzz_axis": "along ⟨100⟩", "contact_hyperfine_field_T": null}}}, "ground_state": {"method": "r²SCAN+rVV10", "program": "dft", "energy_above_hull_meV_per_atom": 32, "magnetic_order": "ferromagnetic"}, "notes_on_the_results": {"notes": ["At Sb the calculation gives a contact hyperfine field of −4.8 T, counted as positive along the crystal's net spin moment.", "By Löwdin's projections, Sb's valence shell holds 1.50 s and 3.86 p electrons, of which the p orbital along the axis of Vzz holds 1.27 electrons, and the two across it 1.29 each on average. These counts move charge from anions to cations, so they compare only between sites with like neighbours, and to about 0.03 electron. In our tests an imbalance of under 0.2 electron followed the gradient poorly. In a few test crystals an s electron was worth about −19 mm/s of shift, and a p electron +1.", "The remaining notes are on the crystal's structure and ground state.", "DFT often gives a metal weak moments that the real one lacks, so this one's may not be real."]}, "run_times": {"this_property": ["r²SCAN+rVV10 single point with electric field gradients, 2 runs (28 atoms, spin-polarised): 3.0 min (108 k-points) and 4.0 min (54 k-points) on 16 vCPUs (Intel Xeon).", "r²SCAN+rVV10 single point (28 atoms, 5×5×5 k-mesh, spin-polarised): 3.3 min on 16 vCPUs (Intel Xeon).", "Together these used 2.8 vCPU-hours."]}}